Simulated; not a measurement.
{"formula": "VAgAu2", "space_group": "P4/mmm", "property": "Bader charges", "method": {"name": "r²SCAN, with Bader's analysis of the density", "program": "our DFT code", "known_error": "In our tests on over 100 crystals, our DFT code's and VASP's mean charges of an element differed by 0.01 e in the median, and by about 0.3 e at most, in perchlorates, where our DFT code's match a calculation with all the electrons."}, "notes": ["A Bader charge is not an oxidation state: in a salt it's usually smaller, and in an alloy it also counts how the atoms share the space.", "Our own script averages the atoms' charges, and gives any maximum of the density on a bond between two like atoms of a non-metal or metalloid to those atoms.", "Electrons between the atoms, as in an electride, count as an atom's unless the density has a maximum there.", "The values leave out spin–orbit coupling.", "The remaining notes are on the crystal's structure and ground state.", "r²SCAN can give a metal moments that are too large, or that the real one lacks, and can choose the wrong order."], "structure": {"cell": {"a": 2.898, "c": 7.974}, "sites": [["V", "1a", 0, 0, 0], ["Ag", "1b", 0, 0, 0.5], ["Au", "2h", 0.5, 0.5, 0.2362]], "relaxed_in": "r²SCAN", "starting_structure": "a calculated one from the Alexandria database"}, "values": {"mean_charges_e": {"V": 1.14, "Ag": 0.13, "Au": -0.63}, "mean_basin_volumes_Å3": {"V": 10.8, "Ag": 16.3, "Au": 19.9}}, "ground_state": {"method": "r²SCAN", "program": "our DFT code", "energy_above_hull_meV_per_atom": 1, "magnetic_order": "antiferromagnetic"}, "run_times": {"this_property": ["Our DFT code, r²SCAN single point with Bader charges (8 atoms, 648 k-points, spin-polarised): 44 s on 4 vCPUs (Intel Xeon)."]}}